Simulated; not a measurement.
{"formula": "KHTeO3", "space_group": "P-1", "property": "Bader charges", "method": {"name": "r²SCAN, with Bader's analysis of the density", "program": "our DFT code", "known_error": "In our tests on over 100 crystals, our DFT code's and VASP's mean charges of an element differed by 0.01 e in the median, and by about 0.3 e at most, in perchlorates, where our DFT code's match a calculation with all the electrons."}, "notes": ["A Bader charge is not an oxidation state: in a salt it's usually smaller, and in an alloy it also counts how the atoms share the space.", "Our own script averages the atoms' charges, and gives any maximum of the density on a bond between two like atoms of a non-metal or metalloid to those atoms.", "The values leave out spin–orbit coupling.", "The remaining notes are on the crystal's structure and ground state.", "The gap in r²SCAN is typically 20 to 30% too narrow, by our tests."], "caution": "The crystal's structure or ground state is in some doubt; see the notes after the results.", "structure": {"cell": {"a": 5.624, "b": 6.772, "c": 6.655, "alpha": 118.25, "beta": 115.81, "gamma": 80.6}, "sites": [["K", "2i", 0.0673, 0.313, 0.2099], ["H", "2i", 0.4462, 0.597, 0.8504], ["Te", "2i", 0.3579, 0.0959, 0.6993], ["O", "2i", 0.2616, 0.3604, 0.6749], ["O", "2i", 0.2923, 0.9268, 0.2758], ["O", "2i", 0.4783, 0.247, 0.0711]], "relaxed_in": "r²SCAN", "starting_structure": "a calculated one from the Alexandria database"}, "values": {"mean_charges_e": {"K": 0.88, "H": 0.63, "Te": 2.31, "O": -1.27}, "mean_basin_volumes_Å3": {"K": 20.7, "H": 1.6, "Te": 20.4, "O": 18.0}}, "ground_state": {"method": "r²SCAN", "program": "our DFT code", "energy_above_hull_meV_per_atom": 9, "magnetic_order": "none"}, "notes_on_the_results": {"notes": ["The basins leave out 4% of the cell, where the density is under 0.001 electrons per bohr³.", "The remaining notes are on the crystal's structure and ground state.", "The crystal's relaxation moved far from the starting structure."]}, "run_times": {"this_property": ["Our DFT code, r²SCAN single point with Bader charges (12 atoms, 210 k-points): 9 s on 16 vCPUs (Intel Xeon)."]}}